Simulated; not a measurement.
{"subject": "A step of wet etching: the Y–O bond of Y(OH)₂(H₂O)–OSi(OH)₃, attacked in water by H₃PO₄, with 3 further water molecules", "context": "The cluster is a free molecule that stands for one site of a silicate of Y, with no lattice to hold it. A metal starts with at most four neighbours here, fewer than it has in many solids, and so may react far more easily than its film. Its levels include its uptake of water, which is taken to be fast, so they aren't like for like with a nonmetal's. It can take up only the case's own few waters, which it shares with any second metal, so it may still have too few. The etchant is met in hot phosphoric acid. Clusters and etchants are crossed systematically, so this needn't be a workable etch, and one step's rate isn't a film's etch rate.", "cluster_smiles": "O[Si](O)(O)[O:2][Y:1]([OH])([OH])<-[OH2]", "etchant_smiles": "[OH:3]P(O)(O)=O", "numbered_atoms": "1 is the centre, 2 leaves it, and 3 or an atom like it attacks. Protons on N, O, S and halogens are free to move, so the names are of the starting forms.", "total_charge": 0, "method": {"search": "A learned potential (OrbMol-v2), with a correction for the solvent that we fitted to DFT, searched at random for the complexes, intermediates and saddles, with protons passing directly or by way of the other molecules. It kept only paths on which the named etchant breaks the named bond, though a water may bind the centre too, and which leave the cluster's other bonds whole. So an attack by another of the molecules, on another bond or on a capping group may be faster. It also left out structures with a further bridge to a metal, which can be much lower. Most of that search ran on a quicker network that we taught to copy the potential, which then refined the lowest. A second search tried more of the waters on each metal, and other ways of sharing them and their protons, at the minima and saddles of the likelier paths, and a third did so again at those that then seemed to decide the barrier. DFT converged those that seemed clearly lower, and ωB97M-V chose among them. B3LYP-D4 binds each of a metal's ligands about 10 kJ/mol more weakly than ωB97M-V. That, and its liking for H₃O⁺, were then allowed for in choosing those forms, the paths and the side wells. All structures are closed shells, so no path by way of radicals, or of the solid's own electrons and holes, was searched.", "structures_and_vibrations": "B3LYP-D4 in PySCF, in a C-PCM continuum of water with SMD's radii (but at least 2 Å for metals), then converged the lowest candidates, followed each saddle downhill to both its ends by relaxations in short steps, and gave the vibrations, by differences of its forces. Its basis is def2-SVP on H to F, and def2-TZVP on heavier atoms without the main groups' f functions, with diffuse functions on N, chalcogens and halogens. Every structure, vibration and energy here is from DFT or beyond. ", "energies": "Final energies are single points by PySCF, in the def2-TZVPD basis with density fitting, in SMD's continuum of water at 25 °C, with SMD18's radii for Br and I and at least 2 Å for each metal. Elements past Kr have def2's scalar-relativistic core potentials, and there is no other relativity, no spin–orbit coupling and no counterpoise correction. The second continuum is C-PCM, with 1.2 times the van der Waals radii (1.32 Å for H, and at least 2.4 Å for metals) and no surface tensions. The values in a vacuum are on the same structures. There most ions with two or more negative charges don't bind their last electrons, which only the basis holds in. CCSD(T) is a composite estimate of its basis limit in a vacuum, with ωB97M-V's solvation energy added: Hartree–Fock in quadruple zeta, MP2's correlation extrapolated from triple and quadruple zeta (both by PySCF), and Psi4's DLPNO-CCSD(T) less its local MP2 in triple zeta, with its normal cut-offs, but for a tight one on pairs and looser ones on triples. The bases are jun-cc-pV(n+d)Z for H, B to F and Al to Cl, cc-pwCVnZ for the d block, and aug-cc-pwCVnZ less its highest diffuse shell for the heavier p block, with core potentials from Cu on. The d block's outer cores and the heavier p block's d shells are correlated, and other cores are frozen. On 14 small reactions of ours, the local approximation was 0.014 eV (0.6% of their mean size) from canonical CCSD(T) on average, and at most 0.04 eV (3%), and bound every complex a little too weakly.", "charges_and_bond_orders": "Charges, Wiberg's bond orders (both in intrinsic atomic orbitals) and frontier levels are ωB97M-V's in SMD. Atoms are numbered by their lines in that point's own structure, and angles are in degrees.", "free_energies": "A free energy adds to each method's energy the zero-point and thermal terms of a rigid rotor and harmonic oscillator, with Grimme's free-rotor entropy for soft modes, at 1 mol/L. Each state is the lowest arrangement that was found for it, with no symmetry number or entropy of conformers, so values are for one bond. Changes of conformer and of hydrogen bonds, the moves of protons away from an intermediate's centre or within the reactants' and products' complexes, and a metal's uptake of water are all taken to be fast.", "barriers_and_rates": "The barrier is the largest rise in free energy along the path, from the separate reactants, their complex, or any intermediate that is reached before that rise's top. B3LYP-D4, with estimated thermal terms, judges which minima off the path are so reached. But where such a minimum seemed deep enough to raise the barrier, and its way in lay within about 30 kJ/mol of that top, ωB97M-V at 25 °C settles it for all methods. Every method's barrier is along the path that is lowest by ωB97M-V, which needn't be its own lowest. Rates are Eyring's, with no tunnelling or recrossing. The continuum is that of pure water at 25 °C at every temperature, which is a rough stand-in for a hot or concentrated bath, and its own entropy is counted in the energy. Bringing molecules together costs a gas's entropy here, so a barrier from the separate reactants probably grows too fast with temperature, by roughly 15 kJ/mol in 100 K, and these rates give no reliable activation energy."}, "known_errors": "These calculations missed their check against measurements, in every method. On 31 measured rates of molecules in water, ωB97M-V's barriers are 13 kJ/mol (17%) off on average, which is over a hundredfold in rate. It orders 49 of 53 clearly different pairs of molecules' rates rightly, but its differences are about as far off as the measured ones are large. Against 19 etch rates of Si, Ge and their compounds, each taken as one site's barrier, it's 27 kJ/mol (30%) off, and orders only 16 of 21 clear pairs rightly, so it doesn't predict selectivities. Its 22 activation energies are 30 kJ/mol (51%) too low on average. No molecule tested an oxidation, fluoride's attack on Si, or any bond of Si or Ge but Si–O, and nothing tested HfO₂, ZrO₂, a low-k film or any III–V compound but AlN. For metals, ωB97M-V's barriers are 15 kJ/mol (29%) too low on average for eight exchanges on dissolved Al and Ga. Against nine etch rates of metals' oxides they are 44 (54%) too low, and order only 8 of 14 clear pairs rightly. In our own tests, three new searches in place of the one, with an earlier and less thorough way of following them up, moved 102 barriers by 4 kJ/mol (6%) on average, 13 of them by over 10, and by at most 26. Converging and vibrating the structures again in a triple-zeta basis on every atom moved 21 smaller cases' barriers by 1.2 kJ/mol (1.4%) on average, and by at most 4. The forces leave out the grid's response. Adding it, on a finer grid, moved 34 structures' free energies by 0.3 kJ/mol on average (0.4% of a typical barrier), and by at most 3.", "separate_reactants": {"about": "The zero of every level is the cluster alone at 1 mol/L, and the etchant together with its waters at 1 mol/L, each in the continuum. Its metal has taken up no more water there, so the other levels include any that it then binds.", "cluster": {"centre": "Y6", "centre's_charge": 1.64, "centre's_neighbours": [{"atoms": "Y6–O5", "group": "O(Si), which leaves", "length_ang": 2.156, "bond_order": 0.63, "charge": -1.03, "hydrogen_bonds_accepted": 0}, {"atoms": "Y6–O7", "group": "OH", "length_ang": 2.164, "bond_order": 0.64, "charge": -0.92, "hydrogen_bonds_accepted": 1, "angle_from_the_leaving_atom": 92}, {"atoms": "Y6–O8", "group": "OH", "length_ang": 2.121, "bond_order": 0.77, "charge": -0.94, "hydrogen_bonds_accepted": 0, "angle_from_the_leaving_atom": 112}, {"atoms": "Y6–O9", "group": "OH₂", "length_ang": 2.366, "bond_order": 0.33, "charge": -0.7, "hydrogen_bonds_accepted": 0, "angle_from_the_leaving_atom": 115}], "highest_filled_eV": -10.566, "lowest_empty_eV": 0.45}, "etchant_with_its_waters": {"molecules": "H₃PO₄ + 3 H₂O", "highest_filled_eV": -11.023, "imaginary_modes_counted_as_real_per_cm": ["14i"]}}, "mechanism": "binding first: the metal takes a new group, beside its waters or in place of one, and the bond breaks afterwards", "lowest_path_found": [{"point": "the reactants' complex", "molecules": "SiYH₁₅O₁₀²⁺ + HPO₄²⁻", "free_energy_at_25_C_kJ_per_mol": {"ωB97M-V": -121.9, "PBE0-D3(BJ)": -107.8, "r²SCAN-D4": -120.2, "LC-ωPBE-D3(BJ)": -118.5, "ωB97M-V in C-PCM": -131.4}, "energy_without_thermal_terms_by_ωB97M-V_kJ_per_mol": -207.2, "centre": "Y6", "centre's_charge": 1.49, "centre's_neighbours": [{"atoms": "Y6–O5", "group": "O(Si), which leaves", "length_ang": 2.166, "bond_order": 0.63, "charge": -1.0, "hydrogen_bonds_accepted": 0}, {"atoms": "Y6–O7", "group": "OH₂", "length_ang": 2.429, "bond_order": 0.3, "charge": -0.69, "hydrogen_bonds_accepted": 0, "angle_from_the_leaving_atom": 151}, {"atoms": "Y6–O8", "group": "OH₂", "length_ang": 2.381, "bond_order": 0.33, "charge": -0.73, "hydrogen_bonds_accepted": 0, "angle_from_the_leaving_atom": 81}, {"atoms": "Y6–O9", "group": "OH₂", "length_ang": 2.406, "bond_order": 0.31, "charge": -0.69, "hydrogen_bonds_accepted": 0, "angle_from_the_leaving_atom": 90}, {"atoms": "Y6–O15", "group": "OH₂", "length_ang": 2.383, "bond_order": 0.33, "charge": -0.73, "hydrogen_bonds_accepted": 0, "angle_from_the_leaving_atom": 135}, {"atoms": "Y6–O16", "group": "OH₂", "length_ang": 2.387, "bond_order": 0.32, "charge": -0.73, "hydrogen_bonds_accepted": 0, "angle_from_the_leaving_atom": 84}, {"atoms": "Y6–O17", "group": "OH₂", "length_ang": 2.42, "bond_order": 0.31, "charge": -0.69, "hydrogen_bonds_accepted": 0, "angle_from_the_leaving_atom": 80}], "imaginary_modes_counted_as_real_per_cm": ["28i"]}, {"point": "saddle 1", "what": "Between the two ends of its descents, Y6–O13 forms.", "unstable_mode_per_cm": "85i", "that_mode_mostly_changes": ["Y6–O13"], "free_energy_at_25_C_kJ_per_mol": {"ωB97M-V": -104.7, "PBE0-D3(BJ)": -86.1, "r²SCAN-D4": -102.3, "LC-ωPBE-D3(BJ)": -100.0, "ωB97M-V in C-PCM": -123.8}, "energy_without_thermal_terms_by_ωB97M-V_kJ_per_mol": -199.2, "centre": "Y6", "centre's_charge": 1.47, "centre's_neighbours": [{"atoms": "Y6–O5", "group": "O(Si), which leaves", "length_ang": 2.224, "bond_order": 0.53, "charge": -1.0, "hydrogen_bonds_accepted": 1}, {"atoms": "Y6–O7", "group": "OH₂", "length_ang": 2.405, "bond_order": 0.32, "charge": -0.69, "hydrogen_bonds_accepted": 0, "angle_from_the_leaving_atom": 151}, {"atoms": "Y6–O8", "group": "OH₂", "length_ang": 2.422, "bond_order": 0.3, "charge": -0.69, "hydrogen_bonds_accepted": 0, "angle_from_the_leaving_atom": 81}, {"atoms": "Y6–O9", "group": "OH₂", "length_ang": 2.373, "bond_order": 0.34, "charge": -0.72, "hydrogen_bonds_accepted": 0, "angle_from_the_leaving_atom": 83}, {"atoms": "Y6–O13", "group": "O(P)", "length_ang": 2.988, "bond_order": 0.12, "charge": -1.05, "hydrogen_bonds_accepted": 2, "angle_from_the_leaving_atom": 81}, {"atoms": "Y6–O15", "group": "OH₂", "length_ang": 2.431, "bond_order": 0.29, "charge": -0.73, "hydrogen_bonds_accepted": 0, "angle_from_the_leaving_atom": 136}, {"atoms": "Y6–O16", "group": "OH₂", "length_ang": 2.393, "bond_order": 0.32, "charge": -0.72, "hydrogen_bonds_accepted": 0, "angle_from_the_leaving_atom": 87}, {"atoms": "Y6–O17", "group": "OH₂", "length_ang": 2.394, "bond_order": 0.33, "charge": -0.7, "hydrogen_bonds_accepted": 0, "angle_from_the_leaving_atom": 84}]}, {"point": "intermediate 1", "what": "an intermediate with the bond whole, and a new group other than water on the metal", "molecules": "SiYH₁₄PO₁₃ + H₂O", "free_energy_at_25_C_kJ_per_mol": {"ωB97M-V": -146.1, "PBE0-D3(BJ)": -128.0, "r²SCAN-D4": -141.7, "LC-ωPBE-D3(BJ)": -140.5, "ωB97M-V in C-PCM": -171.1}, "energy_without_thermal_terms_by_ωB97M-V_kJ_per_mol": -230.3, "centre": "Y6", "centre's_charge": 1.42, "centre's_neighbours": [{"atoms": "Y6–O5", "group": "O(Si), which leaves", "length_ang": 2.165, "bond_order": 0.63, "charge": -1.0, "hydrogen_bonds_accepted": 0}, {"atoms": "Y6–O7", "group": "OH₂", "length_ang": 2.439, "bond_order": 0.29, "charge": -0.72, "hydrogen_bonds_accepted": 0, "angle_from_the_leaving_atom": 86}, {"atoms": "Y6–O8", "group": "OH₂", "length_ang": 2.437, "bond_order": 0.29, "charge": -0.7, "hydrogen_bonds_accepted": 0, "angle_from_the_leaving_atom": 84}, {"atoms": "Y6–O9", "group": "OH₂", "length_ang": 2.43, "bond_order": 0.29, "charge": -0.7, "hydrogen_bonds_accepted": 0, "angle_from_the_leaving_atom": 164}, {"atoms": "Y6–O13", "group": "O(P)", "length_ang": 2.244, "bond_order": 0.49, "charge": -0.99, "hydrogen_bonds_accepted": 0, "angle_from_the_leaving_atom": 96}, {"atoms": "Y6–O15", "group": "OH₂", "length_ang": 2.429, "bond_order": 0.31, "charge": -0.69, "hydrogen_bonds_accepted": 0, "angle_from_the_leaving_atom": 113}, {"atoms": "Y6–O16", "group": "OH₂", "length_ang": 2.387, "bond_order": 0.33, "charge": -0.72, "hydrogen_bonds_accepted": 0, "angle_from_the_leaving_atom": 88}], "imaginary_modes_counted_as_real_per_cm": ["38i"]}, {"point": "saddle 2", "what": "Between the two ends of its descents, Y6–O14 forms.", "unstable_mode_per_cm": "104i", "that_mode_mostly_changes": ["Y6–O14"], "free_energy_at_25_C_kJ_per_mol": {"ωB97M-V": -122.3, "PBE0-D3(BJ)": -111.7, "r²SCAN-D4": -119.8, "LC-ωPBE-D3(BJ)": -119.1, "ωB97M-V in C-PCM": -143.0}, "energy_without_thermal_terms_by_ωB97M-V_kJ_per_mol": -216.1, "centre": "Y6", "centre's_charge": 1.49, "centre's_neighbours": [{"atoms": "Y6–O5", "group": "O(Si), which leaves", "length_ang": 2.166, "bond_order": 0.62, "charge": -1.01, "hydrogen_bonds_accepted": 0}, {"atoms": "Y6–O7", "group": "OH₂", "length_ang": 2.386, "bond_order": 0.33, "charge": -0.69, "hydrogen_bonds_accepted": 0, "angle_from_the_leaving_atom": 101}, {"atoms": "Y6–O8", "group": "OH₂", "length_ang": 2.378, "bond_order": 0.33, "charge": -0.72, "hydrogen_bonds_accepted": 0, "angle_from_the_leaving_atom": 170}, {"atoms": "Y6–O9", "group": "OH₂", "length_ang": 2.399, "bond_order": 0.31, "charge": -0.72, "hydrogen_bonds_accepted": 0, "angle_from_the_leaving_atom": 90}, {"atoms": "Y6–O10", "group": "O(P)", "length_ang": 2.257, "bond_order": 0.45, "charge": -0.98, "hydrogen_bonds_accepted": 1, "angle_from_the_leaving_atom": 94}, {"atoms": "Y6–O14", "group": "O(P)", "length_ang": 2.999, "bond_order": 0.1, "charge": -1.05, "hydrogen_bonds_accepted": 2, "angle_from_the_leaving_atom": 78}, {"atoms": "Y6–O16", "group": "OH₂", "length_ang": 2.374, "bond_order": 0.34, "charge": -0.7, "hydrogen_bonds_accepted": 0, "angle_from_the_leaving_atom": 89}]}, {"point": "intermediate 2", "what": "an intermediate with the bond whole, and a new group other than water on the metal", "molecules": "SiYH₁₂PO₁₂ + 2 H₂O", "free_energy_at_25_C_kJ_per_mol": {"ωB97M-V": -151.1, "PBE0-D3(BJ)": -135.8, "r²SCAN-D4": -148.3, "LC-ωPBE-D3(BJ)": -145.5, "ωB97M-V in C-PCM": -178.2}, "energy_without_thermal_terms_by_ωB97M-V_kJ_per_mol": -240.3, "centre": "Y6", "centre's_charge": 1.41, "centre's_neighbours": [{"atoms": "Y6–O5", "group": "O(Si), which leaves", "length_ang": 2.188, "bond_order": 0.58, "charge": -1.02, "hydrogen_bonds_accepted": 0}, {"atoms": "Y6–O7", "group": "OH₂", "length_ang": 2.409, "bond_order": 0.32, "charge": -0.68, "hydrogen_bonds_accepted": 0, "angle_from_the_leaving_atom": 97}, {"atoms": "Y6–O8", "group": "OH₂", "length_ang": 2.387, "bond_order": 0.32, "charge": -0.72, "hydrogen_bonds_accepted": 0, "angle_from_the_leaving_atom": 176}, {"atoms": "Y6–O9", "group": "OH₂", "length_ang": 2.409, "bond_order": 0.31, "charge": -0.69, "hydrogen_bonds_accepted": 0, "angle_from_the_leaving_atom": 90}, {"atoms": "Y6–O10", "group": "O(P)", "length_ang": 2.352, "bond_order": 0.38, "charge": -1.0, "hydrogen_bonds_accepted": 1, "angle_from_the_leaving_atom": 99}, {"atoms": "Y6–O14", "group": "O(P)", "length_ang": 2.377, "bond_order": 0.37, "charge": -1.01, "hydrogen_bonds_accepted": 1, "angle_from_the_leaving_atom": 85}, {"atoms": "Y6–O16", "group": "OH₂", "length_ang": 2.406, "bond_order": 0.31, "charge": -0.71, "hydrogen_bonds_accepted": 0, "angle_from_the_leaving_atom": 87}]}, {"point": "saddle 3", "what": "Between the two ends of its descents, Y6–O5 breaks.", "unstable_mode_per_cm": "94i", "that_mode_mostly_changes": ["O5–Y6"], "free_energy_at_25_C_kJ_per_mol": {"ωB97M-V": -108.2, "PBE0-D3(BJ)": -95.3, "r²SCAN-D4": -108.9, "LC-ωPBE-D3(BJ)": -104.6, "ωB97M-V in C-PCM": -140.3}, "energy_without_thermal_terms_by_ωB97M-V_kJ_per_mol": -194.4, "centre": "Y6", "centre's_charge": 1.44, "centre's_neighbours": [{"atoms": "Y6–O5", "group": "O(Si), which leaves", "length_ang": 2.939, "bond_order": 0.13, "charge": -1.06, "hydrogen_bonds_accepted": 2}, {"atoms": "Y6–O7", "group": "OH₂", "length_ang": 2.412, "bond_order": 0.29, "charge": -0.74, "hydrogen_bonds_accepted": 0, "angle_from_the_leaving_atom": 56}, {"atoms": "Y6–O8", "group": "OH₂", "length_ang": 2.346, "bond_order": 0.37, "charge": -0.71, "hydrogen_bonds_accepted": 0, "angle_from_the_leaving_atom": 139}, {"atoms": "Y6–O9", "group": "OH₂", "length_ang": 2.412, "bond_order": 0.31, "charge": -0.69, "hydrogen_bonds_accepted": 0, "angle_from_the_leaving_atom": 100}, {"atoms": "Y6–O10", "group": "O(P)", "length_ang": 2.309, "bond_order": 0.44, "charge": -1.02, "hydrogen_bonds_accepted": 0, "angle_from_the_leaving_atom": 102}, {"atoms": "Y6–O14", "group": "O(P)", "length_ang": 2.347, "bond_order": 0.39, "charge": -1.0, "hydrogen_bonds_accepted": 1, "angle_from_the_leaving_atom": 76}, {"atoms": "Y6–O16", "group": "OH₂", "length_ang": 2.39, "bond_order": 0.31, "charge": -0.74, "hydrogen_bonds_accepted": 0, "angle_from_the_leaving_atom": 56}, {"atoms": "Y6–O17", "group": "OH₂", "length_ang": 2.408, "bond_order": 0.31, "charge": -0.69, "hydrogen_bonds_accepted": 0, "angle_from_the_leaving_atom": 137}]}, {"point": "the products' complex", "molecules": "YH₁₀PO₉ + SiH₄O₄ + H₂O", "free_energy_at_25_C_kJ_per_mol": {"ωB97M-V": -125.5, "PBE0-D3(BJ)": -118.0, "r²SCAN-D4": -129.4, "LC-ωPBE-D3(BJ)": -124.8, "ωB97M-V in C-PCM": -137.1}, "energy_without_thermal_terms_by_ωB97M-V_kJ_per_mol": -207.9, "centre": "Y6", "centre's_charge": 1.46, "centre's_neighbours": [{"atoms": "Y6–O5", "group": "OH(Si), which leaves", "length_ang": 3.831, "bond_order": 0, "charge": -0.94, "hydrogen_bonds_accepted": 1}, {"atoms": "Y6–O7", "group": "OH₂", "length_ang": 2.394, "bond_order": 0.32, "charge": -0.7, "hydrogen_bonds_accepted": 0}, {"atoms": "Y6–O8", "group": "OH₂", "length_ang": 2.338, "bond_order": 0.37, "charge": -0.71, "hydrogen_bonds_accepted": 0}, {"atoms": "Y6–O9", "group": "OH₂", "length_ang": 2.369, "bond_order": 0.34, "charge": -0.7, "hydrogen_bonds_accepted": 0}, {"atoms": "Y6–O10", "group": "O(P)", "length_ang": 2.275, "bond_order": 0.48, "charge": -1.04, "hydrogen_bonds_accepted": 0}, {"atoms": "Y6–O14", "group": "O(P)", "length_ang": 2.305, "bond_order": 0.42, "charge": -0.99, "hydrogen_bonds_accepted": 1}, {"atoms": "Y6–O16", "group": "OH₂", "length_ang": 2.395, "bond_order": 0.32, "charge": -0.69, "hydrogen_bonds_accepted": 0}, {"atoms": "Y6–O17", "group": "OH₂", "length_ang": 2.426, "bond_order": 0.31, "charge": -0.69, "hydrogen_bonds_accepted": 0}]}], "barrier": {"at_25_C_kJ_per_mol": {"ωB97M-V": 42.9, "PBE0-D3(BJ)": 40.6, "r²SCAN-D4": 39.4, "LC-ωPBE-D3(BJ)": 40.9, "ωB97M-V in C-PCM": 41.1}, "range_over_the_methods_kJ_per_mol": 3.5, "that_range_as_percent_of_ωB97M-V's_barrier": 8, "by_ωB97M-V_it_runs": "from intermediate 2 to saddle 3", "its_parts_by_ωB97M-V_kJ_per_mol": {"energy_in_a_vacuum": 16.0, "the_continuum": 29.8, "zero_point_energy": -4.5, "thermal_enthalpy": -1.9, "minus_T_times_entropy": 3.4}, "the_same_rise_by_the_structures'_B3LYP-D4_kJ_per_mol": 38.8}, "rates": [{"celsius": 25, "barrier_by_ωB97M-V_kJ_per_mol": 42.9, "log10_of_the_rate_per_second_with_1_mol_per_L_of_etchant": {"ωB97M-V": 5.3, "PBE0-D3(BJ)": 5.7, "r²SCAN-D4": 5.9, "LC-ωPBE-D3(BJ)": 5.6, "ωB97M-V in C-PCM": 5.6}}, {"celsius": 80, "barrier_by_ωB97M-V_kJ_per_mol": 43.6, "log10_of_the_rate_per_second_with_1_mol_per_L_of_etchant": {"ωB97M-V": 6.4, "PBE0-D3(BJ)": 6.8, "r²SCAN-D4": 6.9, "LC-ωPBE-D3(BJ)": 6.7, "ωB97M-V in C-PCM": 6.8}}, {"celsius": 160, "barrier_by_ωB97M-V_kJ_per_mol": 44.7, "log10_of_the_rate_per_second_with_1_mol_per_L_of_etchant": {"ωB97M-V": 7.6, "PBE0-D3(BJ)": 7.8, "r²SCAN-D4": 8.0, "LC-ωPBE-D3(BJ)": 7.8, "ωB97M-V in C-PCM": 8.0}}], "another_path": {"mechanism": "binding first: the metal takes a new group, beside its waters or in place of one, and the bond breaks afterwards", "points": ["the reactants' complex", "saddle 1", "intermediate 1", {"point": "saddle 4", "what": "Between the two ends of its descents, Y6–O5 breaks.", "unstable_mode_per_cm": "96i", "that_mode_mostly_changes": ["O5–Y6"], "free_energy_at_25_C_kJ_per_mol": {"ωB97M-V": -104.6, "PBE0-D3(BJ)": -87.5, "r²SCAN-D4": -103.9, "LC-ωPBE-D3(BJ)": -100.8, "ωB97M-V in C-PCM": -126.4}, "energy_without_thermal_terms_by_ωB97M-V_kJ_per_mol": -192.9, "centre": "Y6", "centre's_charge": 1.45, "centre's_neighbours": [{"atoms": "Y6–O5", "group": "O(Si), which leaves", "length_ang": 3.02, "bond_order": 0.12, "charge": -1.04, "hydrogen_bonds_accepted": 2}, {"atoms": "Y6–O7", "group": "OH₂", "length_ang": 2.46, "bond_order": 0.28, "charge": -0.7, "hydrogen_bonds_accepted": 0, "angle_from_the_leaving_atom": 125}, {"atoms": "Y6–O8", "group": "OH₂", "length_ang": 2.413, "bond_order": 0.31, "charge": -0.69, "hydrogen_bonds_accepted": 0, "angle_from_the_leaving_atom": 120}, {"atoms": "Y6–O9", "group": "OH₂", "length_ang": 2.373, "bond_order": 0.34, "charge": -0.72, "hydrogen_bonds_accepted": 0, "angle_from_the_leaving_atom": 79}, {"atoms": "Y6–O14", "group": "O(P)", "length_ang": 2.212, "bond_order": 0.55, "charge": -0.99, "hydrogen_bonds_accepted": 0, "angle_from_the_leaving_atom": 75}, {"atoms": "Y6–O15", "group": "OH₂", "length_ang": 2.379, "bond_order": 0.33, "charge": -0.71, "hydrogen_bonds_accepted": 0, "angle_from_the_leaving_atom": 74}, {"atoms": "Y6–O16", "group": "OH₂", "length_ang": 2.376, "bond_order": 0.32, "charge": -0.75, "hydrogen_bonds_accepted": 0, "angle_from_the_leaving_atom": 54}, {"atoms": "Y6–O17", "group": "OH₂", "length_ang": 2.382, "bond_order": 0.34, "charge": -0.68, "hydrogen_bonds_accepted": 0, "angle_from_the_leaving_atom": 154}]}, "the products' complex"], "barrier_at_25_C_kJ_per_mol": {"ωB97M-V": 46.4, "PBE0-D3(BJ)": 48.3, "r²SCAN-D4": 44.4, "LC-ωPBE-D3(BJ)": 44.7, "ωB97M-V in C-PCM": 51.9}}, "other_minima": [{"point": "intermediate 3", "what": "an intermediate with the bond whole, and a new group other than water on the metal", "molecules": "SiYH₁₂PO₁₂ + 2 H₂O", "free_energy_at_25_C_kJ_per_mol": {"ωB97M-V": -132.3, "PBE0-D3(BJ)": -118.5, "r²SCAN-D4": -129.3, "LC-ωPBE-D3(BJ)": -126.9, "ωB97M-V in C-PCM": -153.8}, "energy_without_thermal_terms_by_ωB97M-V_kJ_per_mol": -216.4, "centre": "Y6", "centre's_charge": 1.42, "centre's_neighbours": [{"atoms": "Y6–O5", "group": "O(Si), which leaves", "length_ang": 2.164, "bond_order": 0.62, "charge": -1.0, "hydrogen_bonds_accepted": 0}, {"atoms": "Y6–O7", "group": "OH₂", "length_ang": 2.4, "bond_order": 0.32, "charge": -0.69, "hydrogen_bonds_accepted": 0, "angle_from_the_leaving_atom": 95}, {"atoms": "Y6–O8", "group": "OH₂", "length_ang": 2.386, "bond_order": 0.32, "charge": -0.72, "hydrogen_bonds_accepted": 0, "angle_from_the_leaving_atom": 174}, {"atoms": "Y6–O9", "group": "OH₂", "length_ang": 2.407, "bond_order": 0.32, "charge": -0.68, "hydrogen_bonds_accepted": 0, "angle_from_the_leaving_atom": 100}, {"atoms": "Y6–O10", "group": "OH(P)", "length_ang": 2.445, "bond_order": 0.27, "charge": -0.83, "hydrogen_bonds_accepted": 0, "angle_from_the_leaving_atom": 91}, {"atoms": "Y6–O14", "group": "O(P)", "length_ang": 2.301, "bond_order": 0.44, "charge": -1.02, "hydrogen_bonds_accepted": 0, "angle_from_the_leaving_atom": 91}, {"atoms": "Y6–O16", "group": "OH₂", "length_ang": 2.41, "bond_order": 0.31, "charge": -0.71, "hydrogen_bonds_accepted": 0, "angle_from_the_leaving_atom": 88}], "imaginary_modes_counted_as_real_per_cm": ["90i"]}], "ways_into_side_wells": [{"from": "the reactants' complex", "to": "an intermediate with the bond whole, and a new group other than water on the metal", "point": "saddle 5", "what": "Between the two ends of its descents, Y6–O12 forms.", "unstable_mode_per_cm": "71i", "that_mode_mostly_changes": ["Y6–O12"], "free_energy_at_25_C_kJ_per_mol": {"ωB97M-V": -102.6, "PBE0-D3(BJ)": -82.5, "r²SCAN-D4": -99.1, "LC-ωPBE-D3(BJ)": -96.0, "ωB97M-V in C-PCM": -115.6}, "energy_without_thermal_terms_by_ωB97M-V_kJ_per_mol": -192.9, "centre": "Y6", "centre's_charge": 1.46, "centre's_neighbours": [{"atoms": "Y6–O5", "group": "O(Si), which leaves", "length_ang": 2.222, "bond_order": 0.53, "charge": -1.01, "hydrogen_bonds_accepted": 1}, {"atoms": "Y6–O7", "group": "OH₂", "length_ang": 2.386, "bond_order": 0.33, "charge": -0.73, "hydrogen_bonds_accepted": 0, "angle_from_the_leaving_atom": 130}, {"atoms": "Y6–O8", "group": "OH₂", "length_ang": 2.381, "bond_order": 0.33, "charge": -0.73, "hydrogen_bonds_accepted": 0, "angle_from_the_leaving_atom": 85}, {"atoms": "Y6–O9", "group": "OH₂", "length_ang": 2.407, "bond_order": 0.32, "charge": -0.69, "hydrogen_bonds_accepted": 0, "angle_from_the_leaving_atom": 153}, {"atoms": "Y6–O12", "group": "OH(P)", "length_ang": 2.817, "bond_order": 0.14, "charge": -0.85, "hydrogen_bonds_accepted": 0, "angle_from_the_leaving_atom": 62}, {"atoms": "Y6–O15", "group": "OH₂", "length_ang": 2.417, "bond_order": 0.31, "charge": -0.69, "hydrogen_bonds_accepted": 0, "angle_from_the_leaving_atom": 89}, {"atoms": "Y6–O16", "group": "OH₂", "length_ang": 2.418, "bond_order": 0.3, "charge": -0.7, "hydrogen_bonds_accepted": 0, "angle_from_the_leaving_atom": 88}, {"atoms": "Y6–O17", "group": "OH₂", "length_ang": 2.424, "bond_order": 0.3, "charge": -0.71, "hydrogen_bonds_accepted": 0, "angle_from_the_leaving_atom": 80}]}, {"from": "an intermediate with the bond whole, and a new group other than water on the metal", "to": "intermediate 3", "point": "saddle 6", "what": "Between the two ends of its descents, Y6–O14 forms.", "unstable_mode_per_cm": "91i", "that_mode_mostly_changes": ["Y6–O14"], "free_energy_at_25_C_kJ_per_mol": {"ωB97M-V": -101.8, "PBE0-D3(BJ)": -83.2, "r²SCAN-D4": -97.9, "LC-ωPBE-D3(BJ)": -94.5, "ωB97M-V in C-PCM": -120.0}, "energy_without_thermal_terms_by_ωB97M-V_kJ_per_mol": -193.3, "centre": "Y6", "centre's_charge": 1.46, "centre's_neighbours": [{"atoms": "Y6–O5", "group": "O(Si), which leaves", "length_ang": 2.183, "bond_order": 0.6, "charge": -1.01, "hydrogen_bonds_accepted": 0}, {"atoms": "Y6–O7", "group": "OH₂", "length_ang": 2.396, "bond_order": 0.32, "charge": -0.69, "hydrogen_bonds_accepted": 0, "angle_from_the_leaving_atom": 79}, {"atoms": "Y6–O8", "group": "OH₂", "length_ang": 2.436, "bond_order": 0.3, "charge": -0.71, "hydrogen_bonds_accepted": 0, "angle_from_the_leaving_atom": 141}, {"atoms": "Y6–O9", "group": "OH₂", "length_ang": 2.382, "bond_order": 0.33, "charge": -0.69, "hydrogen_bonds_accepted": 0, "angle_from_the_leaving_atom": 123}, {"atoms": "Y6–O10", "group": "OH(P)", "length_ang": 2.377, "bond_order": 0.31, "charge": -0.8, "hydrogen_bonds_accepted": 0, "angle_from_the_leaving_atom": 82}, {"atoms": "Y6–O14", "group": "O(P)", "length_ang": 3.075, "bond_order": 0.09, "charge": -1.05, "hydrogen_bonds_accepted": 2, "angle_from_the_leaving_atom": 78}, {"atoms": "Y6–O16", "group": "OH₂", "length_ang": 2.42, "bond_order": 0.3, "charge": -0.74, "hydrogen_bonds_accepted": 0, "angle_from_the_leaving_atom": 130}, {"atoms": "Y6–O17", "group": "OH₂", "length_ang": 2.414, "bond_order": 0.31, "charge": -0.7, "hydrogen_bonds_accepted": 0, "angle_from_the_leaving_atom": 76}]}, {"from": "intermediate 1", "to": "intermediate 3", "point": "saddle 7", "what": "Between the two ends of its descents, Y6–O14 forms.", "unstable_mode_per_cm": "132i", "that_mode_mostly_changes": ["Y6–O14"], "free_energy_at_25_C_kJ_per_mol": {"ωB97M-V": -131.3, "PBE0-D3(BJ)": -110.1, "r²SCAN-D4": -125.7, "LC-ωPBE-D3(BJ)": -123.3, "ωB97M-V in C-PCM": -162.3}, "energy_without_thermal_terms_by_ωB97M-V_kJ_per_mol": -210.0, "centre": "Y6", "centre's_charge": 1.4, "centre's_neighbours": [{"atoms": "Y6–O5", "group": "O(Si), which leaves", "length_ang": 2.213, "bond_order": 0.56, "charge": -1.01, "hydrogen_bonds_accepted": 0}, {"atoms": "Y6–O7", "group": "OH₂", "length_ang": 2.404, "bond_order": 0.31, "charge": -0.71, "hydrogen_bonds_accepted": 0, "angle_from_the_leaving_atom": 77}, {"atoms": "Y6–O8", "group": "OH₂", "length_ang": 2.48, "bond_order": 0.26, "charge": -0.7, "hydrogen_bonds_accepted": 0, "angle_from_the_leaving_atom": 144}, {"atoms": "Y6–O9", "group": "OH₂", "length_ang": 2.432, "bond_order": 0.29, "charge": -0.69, "hydrogen_bonds_accepted": 0, "angle_from_the_leaving_atom": 75}, {"atoms": "Y6–O10", "group": "O(P)", "length_ang": 2.27, "bond_order": 0.47, "charge": -1.01, "hydrogen_bonds_accepted": 0, "angle_from_the_leaving_atom": 89}, {"atoms": "Y6–O14", "group": "OH(P)", "length_ang": 2.759, "bond_order": 0.15, "charge": -0.85, "hydrogen_bonds_accepted": 0, "angle_from_the_leaving_atom": 70}, {"atoms": "Y6–O16", "group": "OH₂", "length_ang": 2.419, "bond_order": 0.31, "charge": -0.69, "hydrogen_bonds_accepted": 0, "angle_from_the_leaving_atom": 117}, {"atoms": "Y6–O17", "group": "OH₂", "length_ang": 2.401, "bond_order": 0.32, "charge": -0.72, "hydrogen_bonds_accepted": 0, "angle_from_the_leaving_atom": 136}]}], "net_reaction": {"about": "That bond's reaction with the neutral reagent, between separate molecules in the continuum with no explicit water, each at 1 mol/L but for water, which is pure. The form of O=P(O)(O)[O][Y]([OH])([OH])<-[OH2] that is used has O(P) and OH₂(Y) in place of the named form's OH(P) and OH(Y), since none was found that is clearly lower by ωB97M-V. Against eight measured equilibria, ωB97M-V's net reactions are 28 kJ/mol (109%) too favourable for the four in which HF replaces a borate's OH, and 6 (47%) off on average for the rest.", "smiles": "O=P(O)(O)O + O[Si](O)(O)[O][Y]([OH])([OH])<-[OH2] >> O=P(O)(O)[O][Y]([OH])([OH])<-[OH2] + O[Si](O)(O)O", "free_energy_at_25_C_kJ_per_mol": {"ωB97M-V": -52.4, "PBE0-D3(BJ)": -53.5, "r²SCAN-D4": -51.4, "LC-ωPBE-D3(BJ)": -57.2, "CCSD(T)": -51.8, "ωB97M-V in C-PCM": -20.6}, "energy_without_thermal_terms_by_ωB97M-V_kJ_per_mol": -53.7}, "other_saddles_or_held_points": {"about": "These are the structures' own B3LYP-D4 energies, with no thermal terms, above the reactants' complex. None is on the paths above.", "list": [{"between": ["the products' complex", "an intermediate with the bond whole, and a new group other than water on the metal"], "is_a_saddle": true, "energy_kJ_per_mol": 19.1, "changing_bonds_ang": ["O–Y 2.96"]}, {"between": ["the products' complex", "an intermediate with the bond whole, and a new group other than water on the metal"], "is_a_saddle": true, "energy_kJ_per_mol": 20.4, "changing_bonds_ang": ["O–Y 3.19"]}, {"between": ["intermediate 1", "an intermediate with the bond whole, and a new group other than water on the metal"], "is_a_saddle": true, "energy_kJ_per_mol": 26.8, "changing_bonds_ang": ["O–H 1.16", "Y–O 2.50", "O–H 1.25"]}, {"between": ["intermediate 1", "an intermediate with the bond whole, and a new group other than water on the metal"], "is_a_saddle": true, "energy_kJ_per_mol": 28.4, "changing_bonds_ang": ["O–H 1.28", "O–H 1.24", "O–H 1.15", "O–H 1.18"]}, {"between": ["the reactants' complex", "an intermediate with the bond whole, and a new group other than water on the metal"], "is_a_saddle": true, "energy_kJ_per_mol": 38.7, "changing_bonds_ang": ["Y–O 3.26"]}]}, "starts_in_the_search": 9504, "series": ["M(OH)₂(H₂O)–OSi(OH)₃, in which what changes is the element M", "Y(OH)₂(H₂O)–OSi(OH)₃ with each etchant"], "structures_ang": {"the separate cluster": ["O -0.874 2.195 -2.279", "Si -0.771 1.731 -0.690", "O -1.971 2.596 0.047", "O 0.621 2.290 -0.016", "O -0.886 0.142 -0.515", "Y 0.394 -1.366 0.345", "O 1.847 0.118 0.954", "O 1.223 -2.651 -1.124", "O -0.563 -2.593 2.127", "H -0.353 1.686 -2.916", "H -2.862 2.522 -0.324", "H 1.253 -2.605 -2.089", "H 2.797 0.045 0.791", "H 1.184 1.559 0.376", "H -0.768 -2.172 2.978", "H -0.272 -3.496 2.335"], "the reactants' complex": ["O 0.546 2.904 1.013", "Si 1.690 1.713 1.106", "O 1.618 1.042 2.617", "O 3.164 2.454 0.983", "O 1.549 0.626 -0.054", "Y 0.269 -0.799 -1.065", "O -0.350 -2.046 -3.055", "O 0.364 -1.845 1.072", "O 2.135 -2.301 -1.288", "O -2.972 1.016 3.340", "P -2.086 0.459 2.087", "O -2.977 -0.600 1.460", "O -0.795 -0.123 2.675", "O -1.822 1.648 1.158", "O -1.917 -1.660 -0.669", "O -1.175 1.083 -1.335", "O 1.340 0.222 -2.979", "H -0.374 2.537 1.111", "H 0.732 0.617 2.771", "H 3.376 3.132 1.641", "H 0.324 -2.260 -3.721", "H -0.090 -1.241 1.743", "H 2.818 -2.240 -0.600", "H 2.615 -2.301 -2.132", "H -0.081 -2.703 1.142", "H 0.851 0.323 -3.812", "H -2.542 -1.526 -1.397", "H -0.721 1.871 -1.671", "H -2.515 1.708 3.846", "H -1.495 1.332 -0.412", "H -2.363 -1.269 0.155", "H 1.746 1.086 -2.804", "H -0.863 -2.860 -2.929"], "saddle 1": ["O -2.130 -2.291 -0.586", "Si -1.968 -1.427 0.826", "O -2.266 -2.539 2.009", "O -3.115 -0.261 0.937", "O -0.488 -0.817 0.825", "Y 0.953 -0.013 -0.666", "O 2.566 -0.339 -2.420", "O 2.111 -2.051 -0.058", "O -0.968 1.107 -1.494", "O -0.777 1.212 2.657", "P -0.878 2.482 1.638", "O -2.014 2.161 0.644", "O 0.472 2.489 0.895", "O -1.134 3.688 2.500", "O 1.780 2.181 -1.310", "O 2.302 0.685 1.183", "O -0.065 -1.593 -2.149", "H -2.984 -2.685 -0.816", "H -2.438 -2.205 2.902", "H -2.778 0.675 0.836", "H 2.898 -1.229 -2.618", "H 3.078 -2.014 0.013", "H -1.641 0.588 -1.959", "H -1.438 1.567 -0.720", "H 1.804 -2.449 0.773", "H 0.486 -2.351 -2.398", "H 1.267 2.660 -0.606", "H 1.731 1.477 1.396", "H -0.569 0.399 2.129", "H 2.287 0.110 1.964", "H 1.453 2.509 -2.162", "H -0.878 -1.971 -1.727", "H 3.341 0.246 -2.438"], "intermediate 1": ["O -0.151 2.952 -1.489", "Si 1.179 2.360 -0.700", "O 1.145 2.906 0.861", "O 2.503 3.047 -1.410", "O 1.288 0.770 -0.797", "Y 0.299 -1.129 -0.473", "O -1.429 -0.271 -1.965", "O 1.110 -1.634 -2.714", "O -1.177 -3.053 -0.629", "O -3.430 0.799 1.692", "P -1.970 1.056 1.028", "O -2.284 1.669 -0.330", "O -1.301 -0.321 0.878", "O -1.177 1.961 1.962", "O 1.849 -2.994 -0.358", "O 1.328 -1.197 1.680", "O 0.619 0.654 3.463", "H -0.997 2.579 -1.135", "H 0.324 2.633 1.344", "H 2.572 4.013 -1.386", "H -1.115 0.089 -2.808", "H 0.903 -2.503 -3.093", "H -2.092 -2.916 -0.921", "H -0.882 -3.871 -1.060", "H 0.894 -0.992 -3.409", "H -0.095 1.145 2.969", "H 1.858 -3.532 0.450", "H 2.291 -1.295 1.733", "H -3.384 0.451 2.597", "H 1.076 -0.511 2.364", "H 1.916 -3.623 -1.094", "H 0.178 0.263 4.232", "H -1.847 0.495 -1.481"], "saddle 2": ["O -2.975 0.021 -1.028", "Si -2.017 1.223 -1.661", "O -2.739 1.640 -3.084", "O -2.168 2.513 -0.645", "O -0.502 0.739 -1.805", "Y 1.071 -0.011 -0.519", "O 2.976 0.211 -1.938", "O 2.655 -0.580 1.162", "O 1.608 2.238 0.123", "O -0.354 -0.896 0.992", "P -1.039 0.154 1.916", "O -2.629 -0.033 1.721", "O -0.768 -0.088 3.379", "O -0.643 1.537 1.394", "O 1.837 -0.686 3.698", "O 0.938 -2.111 -1.616", "O -1.653 -2.405 -0.818", "H -2.896 0.015 0.768", "H -2.297 2.305 -3.632", "H -1.656 2.344 0.187", "H 3.364 -0.576 -2.354", "H 2.375 -0.636 2.123", "H 1.520 2.927 -0.554", "H 0.825 2.333 0.720", "H 3.539 -0.184 1.154", "H -2.635 -0.899 -1.125", "H 0.860 -0.492 3.640", "H 0.006 -2.429 -1.520", "H -1.279 -1.980 -0.003", "H 1.150 -2.156 -2.562", "H 1.898 -1.580 4.067", "H -2.097 -3.215 -0.525", "H 3.726 0.759 -1.654"], "intermediate 2": ["O -3.032 0.019 -1.012", "Si -2.063 1.238 -1.599", "O -2.818 1.763 -2.967", "O -2.159 2.471 -0.501", "O -0.566 0.728 -1.800", "Y 0.943 0.084 -0.353", "O 2.827 0.182 -1.851", "O 2.599 -0.467 1.276", "O 1.779 2.338 -0.207", "O -0.425 -1.255 1.013", "P -1.030 -0.132 1.897", "O -2.621 -0.124 1.692", "O -0.802 -0.292 3.374", "O -0.433 1.149 1.267", "O 1.832 -0.606 3.830", "O 0.936 -2.037 -1.488", "O -1.741 -2.423 -0.991", "H -2.891 -0.059 0.739", "H -2.388 2.471 -3.469", "H -1.596 2.265 0.280", "H 3.279 -0.643 -2.088", "H 2.350 -0.536 2.243", "H 2.043 2.792 -1.023", "H 1.181 2.950 0.252", "H 3.459 -0.021 1.247", "H -2.705 -0.898 -1.172", "H 0.844 -0.517 3.738", "H 0.007 -2.370 -1.518", "H -1.375 -2.106 -0.122", "H 1.257 -2.051 -2.403", "H 1.975 -1.484 4.215", "H -2.194 -3.259 -0.808", "H 3.530 0.832 -1.690"], "saddle 3": ["O -3.398 -0.181 -0.482", "Si -2.627 1.008 -1.382", "O -3.674 1.580 -2.521", "O -2.370 2.209 -0.284", "O -1.296 0.468 -2.060", "Y 0.910 -0.437 -0.341", "O 0.947 1.634 -1.579", "O 2.639 0.468 0.962", "O 2.688 -0.601 -1.964", "O -0.207 -1.481 1.389", "P -0.835 -0.229 2.043", "O -2.430 -0.360 2.024", "O -0.454 0.000 3.481", "O -0.415 0.899 1.061", "O 2.144 0.700 3.561", "O -0.265 -1.844 -1.876", "O 2.083 -2.497 0.083", "H -2.824 -0.366 1.109", "H -4.549 1.873 -2.227", "H -1.655 1.937 0.344", "H 0.873 2.440 -1.045", "H 3.530 0.101 0.860", "H 2.705 0.077 -2.658", "H 2.873 -1.444 -2.407", "H 2.485 0.576 1.948", "H -3.534 -1.043 -0.905", "H 2.202 1.620 3.862", "H -0.815 -2.542 -1.489", "H 1.904 -2.858 0.967", "H -0.881 -1.079 -2.117", "H 1.175 0.469 3.606", "H 3.046 -2.538 -0.030", "H 0.023 1.443 -1.931"], "the products' complex": ["O 4.925 -0.945 0.695", "Si 3.412 -0.718 0.112", "O 3.177 -1.892 -0.971", "O 3.299 0.800 -0.558", "O 2.293 -0.724 1.299", "Y -0.963 0.750 -0.078", "O 0.584 1.387 1.634", "O -2.872 0.128 1.119", "O 0.829 1.598 -1.376", "O -1.194 -0.959 -1.562", "P -0.475 -2.094 -0.755", "O -1.437 -3.226 -0.406", "O 0.772 -2.603 -1.476", "O -0.076 -1.282 0.548", "O -3.498 -2.422 0.999", "O -2.255 1.667 -1.875", "O -1.630 2.964 0.658", "H 5.327 -0.252 1.239", "H 2.212 -2.165 -1.182", "H 3.950 1.047 -1.234", "H 0.931 2.292 1.622", "H -3.677 0.666 1.096", "H 1.746 1.339 -1.103", "H 0.780 1.449 -2.332", "H -3.158 -0.839 1.106", "H -1.511 3.196 1.593", "H -3.444 -2.848 1.867", "H -2.889 2.393 -1.764", "H 1.367 -1.061 1.025", "H -2.677 1.026 -2.469", "H -2.710 -2.775 0.474", "H -2.500 3.315 0.409", "H 1.367 0.787 1.646"], "saddle 4": ["O -2.287 2.341 1.322", "Si -0.969 2.694 0.410", "O -1.278 4.242 -0.086", "O 0.407 2.735 1.362", "O -0.697 1.620 -0.729", "Y 0.674 -1.014 -0.176", "O 3.003 -1.539 -0.768", "O 0.710 -2.731 -1.870", "O -0.389 -0.594 1.903", "O -3.983 -1.765 -0.651", "P -2.824 -0.864 -0.326", "O -2.847 -0.278 1.101", "O -2.881 0.376 -1.357", "O -1.442 -1.528 -0.568", "O 1.993 0.653 0.892", "O 1.004 0.376 -2.075", "O 1.225 -2.907 1.159", "H -2.562 1.382 1.282", "H -0.566 4.705 -0.551", "H 0.421 3.293 2.154", "H 3.356 -1.017 -1.506", "H -0.104 -3.257 -1.926", "H -1.377 -0.460 1.728", "H -0.097 0.136 2.470", "H 1.445 -3.363 -1.910", "H 0.339 1.062 -1.719", "H -2.046 0.938 -1.217", "H 1.488 1.475 1.137", "H 2.778 0.949 0.405", "H 3.651 -1.439 -0.052", "H 0.651 0.048 -2.916", "H 1.202 -2.818 2.125", "H 2.002 -3.451 0.954"], "intermediate 3": ["O -2.182 1.284 -3.678", "Si -1.944 0.536 -2.223", "O -3.011 1.218 -1.181", "O -2.363 -1.055 -2.513", "O -0.439 0.539 -1.709", "Y 1.018 0.355 -0.119", "O 1.722 2.647 -0.223", "O 2.459 0.025 1.753", "O 3.036 0.297 -1.429", "O -0.577 -0.910 1.235", "P -1.325 0.407 1.906", "O -2.728 0.484 1.349", "O -1.235 0.257 3.407", "O -0.362 1.475 1.342", "O 1.313 -0.050 4.154", "O 1.268 -1.966 -0.715", "O -1.377 -2.683 -0.567", "H -2.113 2.250 -3.699", "H -2.913 0.962 -0.217", "H -3.274 -1.232 -2.791", "H 2.653 2.899 -0.329", "H 3.139 -0.665 1.721", "H 3.081 -0.300 -2.194", "H 3.469 1.119 -1.710", "H 2.064 -0.006 2.674", "H -1.820 -2.199 -1.308", "H 1.562 0.711 4.700", "H 0.387 -2.411 -0.756", "H -1.106 -1.573 0.717", "H 1.718 -2.176 -1.548", "H 0.346 0.086 3.934", "H -1.833 -3.532 -0.471", "H 1.373 3.209 0.488"], "saddle 5": ["O 0.765 -0.669 -3.132", "Si 1.687 0.197 -2.087", "O 1.432 1.833 -2.248", "O 3.258 -0.013 -2.545", "O 1.356 -0.145 -0.563", "Y -0.122 0.387 1.009", "O -2.076 -0.769 1.743", "O -1.643 0.671 -0.801", "O -1.294 1.959 2.405", "O -1.127 -4.067 -1.543", "P -1.434 -2.703 -0.980", "O -0.172 -2.237 -0.015", "O -2.602 -2.647 0.000", "O -1.514 -1.600 -2.057", "O 1.689 1.289 2.331", "O 0.816 -1.378 2.370", "O 0.385 2.590 0.135", "H -0.094 -1.037 -2.775", "H 1.613 2.276 -3.090", "H 3.553 -0.915 -2.741", "H -2.344 -1.507 1.097", "H -1.676 -0.176 -1.359", "H -0.820 2.734 2.747", "H -1.826 1.624 3.145", "H -1.463 1.399 -1.414", "H 0.507 -2.195 1.936", "H -2.863 -0.213 1.850", "H 2.053 2.123 1.993", "H 2.452 0.709 2.484", "H 0.574 -1.804 -0.490", "H 0.536 -1.441 3.297", "H -0.358 3.210 0.076", "H 0.751 2.514 -0.781"], "saddle 6": ["O -3.773 -0.464 -0.078", "Si -2.849 0.343 -1.170", "O -3.849 0.479 -2.475", "O -2.547 1.889 -0.614", "O -1.446 -0.354 -1.497", "Y 0.605 -0.163 -0.774", "O 0.708 -2.248 -1.951", "O 2.364 -1.454 0.309", "O 2.440 0.280 -2.228", "O -0.361 -1.114 1.178", "P -1.147 -0.081 2.245", "O -2.576 -0.566 2.339", "O -0.342 -0.149 3.525", "O -0.989 1.224 1.460", "O 2.261 -0.333 2.799", "O 1.559 1.434 0.775", "O 0.096 2.023 -1.664", "H -3.383 -0.538 0.837", "H -3.440 0.690 -3.326", "H -2.042 1.823 0.241", "H -0.143 -2.684 -2.119", "H 2.441 -1.176 1.255", "H 2.981 -0.456 -2.558", "H 2.302 0.871 -2.986", "H 3.255 -1.377 -0.065", "H 0.635 2.765 -1.348", "H 2.874 -0.313 3.549", "H 0.683 1.669 1.179", "H -0.150 -1.994 1.527", "H 2.023 0.963 1.503", "H 1.338 -0.288 3.175", "H -0.832 2.238 -1.419", "H 1.305 -2.940 -1.625"], "saddle 7": ["O -3.640 -0.770 -2.650", "Si -2.591 -1.109 -1.416", "O -3.600 -1.261 -0.137", "O -1.843 -2.568 -1.749", "O -1.409 -0.064 -1.220", "Y 0.629 0.178 -0.391", "O 0.755 -1.958 -1.488", "O 2.626 -1.038 0.434", "O 0.105 2.329 -1.398", "O -0.060 -0.905 1.481", "P -1.139 -0.117 2.256", "O -2.503 -0.771 2.217", "O -0.671 0.330 3.621", "O -1.216 1.270 1.346", "O 1.679 1.559 3.547", "O 2.419 0.587 -1.965", "O 1.790 1.833 0.905", "H -3.271 -0.746 -3.545", "H -3.195 -1.101 0.766", "H -2.372 -3.375 -1.819", "H -0.131 -2.383 -1.601", "H 2.425 -1.396 1.314", "H 0.819 2.943 -1.631", "H -0.475 2.289 -2.175", "H 3.418 -0.490 0.560", "H 2.722 1.940 0.662", "H 0.789 1.107 3.636", "H 2.953 -0.169 -2.258", "H -1.905 1.226 0.659", "H 2.199 1.082 -2.771", "H 1.578 2.415 3.991", "H 1.777 1.751 1.903", "H 1.337 -2.618 -1.083"]}, "run_times": ["search by a learned potential (OrbMol-v2) plus a model of solvation (33 atoms): 751 s on 32 vCPUs (AMD EPYC).", "convergence of saddles, with the descents to their ends, by B3LYP-D4 in C-PCM water, in PySCF, 20 runs (33 atoms): 804 to 2,003 s each on 16 vCPUs (AMD EPYC, Intel Xeon).", "relaxation of the lowest candidates by B3LYP-D4 in C-PCM water, in PySCF, 9 runs (33 atoms): 490 to 1,226 s each on 16 vCPUs (AMD EPYC, Intel Xeon).", "search by a learned potential (OrbMol-v2) plus a model of solvation, 8 runs (15 to 33 atoms): 74 to 3,919 s each on 16 vCPUs (AMD EPYC, Intel Xeon).", "vibrations by B3LYP-D4 in C-PCM water, in PySCF, 16 runs (33 atoms): 1,493 to 3,063 s each on 32 vCPUs (AMD EPYC, Intel Xeon).", "def2-TZVPD single points in PySCF, in four functionals in SMD water, and in ωB97M-V also in C-PCM and a vacuum, 24 runs (33 atoms): 1,318 to 1,999 s each on 8 vCPUs (AMD EPYC, Intel Xeon).", "relaxation of the lowest candidates by B3LYP-D4 in C-PCM water, in PySCF, 3 runs (15 to 16 atoms): 356 to 542 s each on 8 vCPUs (AMD EPYC, Intel Xeon).", "vibrations by B3LYP-D4 in C-PCM water, in PySCF, 5 runs (15 to 17 atoms): 212 to 352 s each on 16 vCPUs (AMD EPYC, Intel Xeon).", "relaxation of the lowest candidates by B3LYP-D4 in C-PCM water, in PySCF, 4 runs (8 to 17 atoms): 57 to 276 s each on 4 vCPUs (AMD EPYC, Intel Xeon).", "def2-TZVPD single points in PySCF, in four functionals in SMD water, and in ωB97M-V also in C-PCM and a vacuum, 7 runs (8 to 17 atoms): 118 to 508 s each on 4 vCPUs (AMD EPYC, Intel Xeon).", "search by a learned potential (OrbMol-v2) plus a model of solvation, 2 runs (8 to 9 atoms): 161 to 208 s each on 4 vCPUs (AMD EPYC).", "vibrations by B3LYP-D4 in C-PCM water, in PySCF, 2 runs (8 to 9 atoms): 62 to 79 s each on 4 vCPUs (AMD EPYC)."]}